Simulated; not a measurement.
{"formula": "InGa2Se4", "space_group": "P-42m", "property": "orbital make-up of the electronic states", "method": {"name": "r²SCAN+rVV10, with Löwdin's projections of the states", "program": "our DFT code", "known_error": "In our tests on 61 crystals, our DFT code and VASP agreed within 0.05 eV on a centre and 1 point on a share nine times in ten, but another choice of orbitals often changes a share by 10 to 60% of itself, and typically moves a centre by 0.1 eV, or by 0.3 for an early metal's d and 0.7 for a metal's p."}, "notes": ["Our DFT code projects the states on free atoms' orbitals, made orthogonal by Löwdin's method, and our own script averages over energy, so counts and shares are approximate.", "A shell's centre is the mean energy of the middle 80% of its filled states, over all its element's atoms, and its marks are the means around their 10% and 90% points. Its count includes its share of the bonds, so a formally empty shell has one too.", "Energies are from the Fermi level, and states are counted down to −17 eV. A shell may have gaps between its marks, so its centre is a mean and needn't be a level. Weight in a distant band can pull a mark far out, and the centre too.", "Densities of states are of both spins, and are converged to about 5%, except beside narrow peaks and in dips. Those at the Fermi level are averaged over about 0.1 eV, so beside a steep edge they take in its tail.", "The rest of the states lies in shells that aren't named, such as most elements' outer s, or in no orbital, as between the atoms.", "These states are calculated without spin–orbit coupling, which would split In 5p and Se 4p."], "structure": {"cell": {"a": 5.643, "c": 5.98}, "sites": [["In", "1a", 0, 0, 0], ["Ga", "2f", 0.5, 0, 0.5], ["Se", "4n", 0.2712, 0.2712, 0.2568]], "relaxed_in": "r²SCAN+rVV10", "starting_structure": "a calculated one from the Alexandria database"}, "values": {"filled_shells": {"In 5s": {"electrons_per_atom": 1.2, "centre_eV": -6.84, "lower_mark_eV": -11.8, "upper_mark_eV": -1.4}, "In 5p": {"electrons_per_atom": 1.5, "centre_eV": null, "lower_mark_eV": null, "upper_mark_eV": -3.1}, "Ga 4s": {"electrons_per_atom": 1.1, "centre_eV": -8.34, "lower_mark_eV": -14.4, "upper_mark_eV": -2.9}, "Ga 4p": {"electrons_per_atom": 1.6, "centre_eV": null, "lower_mark_eV": null, "upper_mark_eV": -3.7}, "Se 4p": {"electrons_per_atom": 4.4, "centre_eV": -4.63, "lower_mark_eV": -7.6, "upper_mark_eV": -3.0}}, "states_at_the_fermi_level_per_eV_per_atom": 0.33, "mean_states_per_eV_per_atom_in_ranges_from_the_fermi_level": {"−1.5 to 0 eV": 0.095, "−0.3 to 0 eV": 0.29, "0 to 0.3 eV": 0.42, "0 to 1.5 eV": 0.54}, "shares_at_the_fermi_level_percent": {"Se 4p": 34, "Ga 4s": 22, "In 5s": 15, "Ga 4p": 11, "In 5p": 6, "the rest": 13}, "states_at_the_fermi_level_per_eV_per_atom_of_its_element": {"In 5s": 0.35, "In 5p": 0.13, "Ga 4s": 0.25, "Ga 4p": 0.12, "Se 4p": 0.19}}, "ground_state": {"method": "r²SCAN+rVV10", "program": "our DFT code", "energy_above_hull_meV_per_atom": 139, "magnetic_order": "none"}, "notes_on_the_results": {"notes": ["Part of In 5p lies far down, among the s bands, which pull its lower mark down to −14.8 eV, and can pull its centre too, which comes out at −6.61 eV, so neither is given as a value.", "Part of Ga 4p lies far down, among the s bands, which pull its lower mark down to −14.8 eV, and can pull its centre too, which comes out at −7.05 eV, so neither is given as a value.", "Within 1.5 eV of the Fermi level the density of states, per eV and atom and averaged over about 0.1 eV, is highest (0.78) at +0.55 eV. It stays above half of that from +0.12 to +1.23 eV. Unaveraged, it is under 0.002, as in a gap or a very light band, from about −2.64 to −1.34 eV."]}, "run_times": {"this_property": ["Our DFT code, r²SCAN+rVV10 single point with density of states (7 atoms, 294 k-points, 1,584-point k-mesh for the density of states): 39 s on 16 vCPUs (Intel Xeon)."]}}